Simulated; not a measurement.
{"formula": "Pb2MgI6", "space_group": "C2/m", "property": "relaxed structure and formation energy", "method": {"name": "r²SCAN+rVV10", "program": "dft", "known_error": "On layered crystals in our tests, it missed measured formation enthalpies by 0.08 eV per atom and volumes by 1.9% on average. Its competing phases and elements may have used any of our builds. Put on one zero, their energies agreed within 0.13 meV per atom in nine of ten, but about one magnetic run in fifty ended in another state."}, "notes": ["A learned potential took the relaxation's first steps, and DFT finished it. No distortion of lower symmetry was looked for, except any that an order of spins or orbitals brings, so the crystal may be unstable against one.", "The values with spin–orbit coupling rest on a further run, with no atom moved. All the others leave it out. In our tests on four compounds of Pb, formation energies lay 0.12 eV per atom below measured enthalpies on average without the coupling, and 0.03 below with it.", "The hull is built from a list of measured and predicted phases of these elements, in the same method. Most of those were relaxed by a learned potential and then loosely by DFT, which in a few left the potential's cell as it was.", "Without spin–orbit coupling, which lowers free atoms of Tl, Pb, Bi and Po, the cohesive energy is too high.", "A label such as I1 counts that element's sites, in the structure's order.", "The formation energy is relative to fcc Pb, hcp Mg and solid I₂.", "Our list of phases has no other structure of this formula, so none was compared.", "Without spin–orbit coupling, the gap in r²SCAN+rVV10 of a halide of Tl or Pb is typically about 10% too narrow.", "With spin–orbit coupling a gap in r²SCAN+rVV10 is usually too narrow, so it needn't be nearer the real one than the gap without."], "structure": {"cell": {"a": 16.196, "b": 4.39, "c": 10.442, "beta": 103.31}, "sites": [["Pb", "4i", 0.3333, 0, 0.6703], ["Mg", "2a", 0, 0, 0], ["I", "4i", 0.018, 0, 0.2859], ["I", "4i", 0.3145, 0, 0.3534], ["I", "4i", 0.3723, 0, 0.9839]], "relaxed_in": "r²SCAN+rVV10", "before_relaxation": {"source": "a calculated one from the Alexandria database", "space_group": "C2/m", "cell": {"a": 16.981, "b": 4.463, "c": 11.18, "beta": 107.33}, "sites": [["Pb", "4i", 0.3337, 0, 0.6717], ["Mg", "2a", 0, 0, 0], ["I", "4i", 0.02, 0, 0.2699], ["I", "4i", 0.3108, 0, 0.3672], ["I", "4i", 0.3759, 0, 0.9724]]}}, "values": {"formation_energy_eV_per_atom": -0.879, "energy_above_hull_meV_per_atom": 16, "cohesive_energy_eV_per_atom": 2.74, "band_gap_eV": 2.81, "gap_is_direct": false, "least_direct_gap_eV": 3.01, "density_g_per_cm3": 5.52, "volume_Å3_per_atom": 40.14, "magnetic_order": "none", "formation_energy_with_spin_orbit_eV_per_atom": -0.815, "band_gap_with_spin_orbit_eV": 2.04, "least_direct_gap_with_spin_orbit_eV": 2.2, "dimensions_of_bonding": 2, "is_polar": false, "nearest_neighbours_Å": {"Mg–I": 2.93, "Pb–I": 3.19}, "neighbours": {"Pb": "6 I at 3.19 to 3.25 Å [PbI₆ octahedron, angles 84 to 94°]", "Mg": "6 I (2 at 2.93 and 4 at 2.99 Å) [MgI₆ octahedron, angles 86 to 94°]", "I1": "1 Mg at 2.93 Å and 2 Pb at 3.21 Å", "I2": "3 Pb (2 at 3.22 and 1 at 3.25 Å)", "I3": "2 Mg at 2.99 Å and 1 Pb at 3.19 Å"}, "lowest_mixture_of_other_formulas": [{"formula": "PbI2", "space_group": "P6_3mc", "share_of_atoms": 0.667, "formation_energy_eV_per_atom": -0.732, "structure_is_from": "the Materials Project"}, {"formula": "MgI2", "space_group": "P-3m1", "share_of_atoms": 0.333, "formation_energy_eV_per_atom": -1.223, "structure_is_from": "the Materials Project"}], "energy_above_that_mixture_meV_per_atom": 16}, "notes_on_the_results": {"notes": ["Through its 6 I, Pb shares edges with 4 Pb and 2 Mg. Through its 6 I, Mg shares edges with 4 Pb and 2 Mg.", "The strongest bonds, judged by their lengths, form layers, and the shortest contact between those is I–I at 4.15 Å.", "No moments survive from a start with parallel spins.", "The band gap is indirect, from the zone-boundary point k = (1, 0, 0) to the zone-boundary point k = (1, 0, −0.5). The least direct gap lies at the zone-boundary point k = (1, 0, −0.5). Here k is in the reciprocal axes of the conventional cell."]}, "run_times": {"relaxation_and_ground_state": ["The learned potential PET-MAD, first guess at the structure, which DFT may not use (9 atoms): 11 s on 4 vCPUs (Intel Xeon).", "r²SCAN+rVV10 single point, 2 runs (9 atoms): 5 s (25 k-points) and 13 s (30 k-points, spin-polarised) on 4 vCPUs (AMD EPYC).", "r²SCAN+rVV10 relaxation, 2 runs (9 atoms): 6 s (120 k-points, 2 steps) and 13 s (30 k-points, 9 steps) on 16 vCPUs.", "r²SCAN+rVV10 single point with band energies, 2 runs (9 atoms, 36 k-points): 10 s (bands at 44 k-points) and 13 s (bands at 66 k-points) on 16 vCPUs (Intel Xeon).", "r²SCAN+rVV10 single point with band energies (9 atoms, 36 k-points, bands at 10 k-points): 8 s on 4 vCPUs (AMD EPYC).", "r²SCAN+rVV10+SOC single point with band energies, 2 runs (9 atoms, 25 k-points): 12 s (with a search for the band edges over many further k-points) and 19 s (bands at 11 k-points) on 16 vCPUs (Intel Xeon).", "Together these used 22 vCPU-minutes."]}}